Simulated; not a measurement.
{"material": "amorphous La₀.₆Hf₀.₄O₁.₇ on InAlAs₂", "family": "amorphous insulators on silicon, germanium and other cubic channels", "design": {"channel": "InAlAs2", "host": "La", "guest": "Hf", "share": 0.4, "nitrogen": 0}, "what": "one cell of amorphous La₀.₆Hf₀.₄O₁.₇", "formula": "Hf15La22O63", "method": "Quenched from the melt with the learned potential PET-MAD, which also gave the vibrations, and relaxed with its cell in r²SCAN (our DFT code). The gap with vibrations is from one snapshot, so its difference from the gap at rest is noisy. A gap is at Γ. It passes over one filled level for every 20 anions, and up to as many empty ones that are spread over fewer than ten atoms. The optical permittivity is from r²SCAN in VASP.", "check_against_measurements": {"summary": "This method failed its check, against internal photoemission from one group on 12 channels and photoemission from seven groups on silicon. Between channels, a change in the insulator's conduction edge over the channel's valence edge was 0.68 eV off (root mean square), where 0.5 was allowed and predicting no change gives 0.70. A change of insulator was 0.69 eV off for electrons, against 0.64, and 0.87 for holes, against 0.92. Without silica, both were about twice as far off as predicting no change. Against internal photoemission, the conduction edges of insulators other than silica lay 0.5 eV too low on silicon, on average, and 0.5 eV too high on germanium. Barriers for holes were 0.7 eV too high on average, and Al₂O₃'s and HfO₂'s on silicon 0.9 to 2.3 eV too high. Nine of the alloy channels weren't compared, SiGe among them. The channel's gap, which the barrier for electrons subtracts, is unchecked, as are the density, the permittivity and the bonds.", "properties": {}}, "caveats": ["By our own rule, a cell is partly crystallised if its cations' strongest Bragg peak is over half a perfect crystal's. Glassy ones have 0.15 to 0.4 of it, and some lie between.", "The hybrid's gaps of these glasses can miss those of real films by about 2 eV either way. Silica's is 9.9 eV against a measured 8.9 (Afanas'ev and Stesmans, 2000)."], "quench_ps": 13.8, "partly_crystallised": false, "density_g_cm3": 7.128, "optical_permittivity_zz": 4.111, "gap_ev": {"r2scan": 4.181, "hse06": 5.22, "dielectric_dependent_pbe0": 5.903, "dielectric_dependent_pbe0_with_vibrations": 5.703}, "cations": {"Hf": {"anions_around": 5.8, "median_bond_angstrom": 2.08}, "La": {"anions_around": 6.727, "median_bond_angstrom": 2.473}}, "largest_force_left_ev_angstrom": 0.056, "structure_from_learned_potential": {"lattice_angstrom": [[11.638, 0.0, 0.0], [0.0, 11.638, 0.0], [0.0, 0.0, 11.638]], "sites_fractional": [["Hf", 0.1787, 0.7158, 0.5281], ["O", 0.658, 0.6043, 0.9369], ["O", 0.0816, 0.817, 0.0416], ["La", 0.8328, 0.1085, 0.5384], ["Hf", 0.7354, 0.4424, 0.4107], ["La", 0.6243, 0.2864, 0.6911], ["La", 0.1969, 0.7982, 0.2482], ["La", 0.2394, 0.4136, 0.7169], ["O", 0.6718, 0.2982, 0.4887], ["O", 0.285, 0.6601, 0.3902], ["O", 0.325, 0.7852, 0.0905], ["La", 0.5905, 0.6221, 0.7435], ["O", 0.5694, 0.4885, 0.3495], ["O", 0.6642, 0.8444, 0.7814], ["O", 0.1533, 0.0284, 0.9017], ["La", 0.8017, 0.2021, 0.2105], ["La", 0.8998, 0.8139, 0.4318], ["O", 0.4483, 0.7468, 0.8576], ["Hf", 0.6301, 0.8978, 0.6156], ["La", 0.0898, 0.6198, 0.9773], ["O", 0.3655, 0.2712, 0.1203], ["O", 0.9881, 0.4286, 0.7634], ["O", 0.8051, 0.2337, 0.7108], ["O", 0.1759, 0.4232, 0.4925], ["La", 0.7981, 0.4359, 0.9058], ["Hf", 0.3181, 0.4058, 0.0066], ["O", 0.3732, 0.3064, 0.8804], ["O", 0.0611, 0.6364, 0.4205], ["La", 0.7904, 0.0903, 0.8817], ["Hf", 0.3584, 0.9239, 0.554], ["Hf", 0.9601, 0.9225, 0.1131], ["O", 0.6005, 0.8642, 0.0102], ["La", 0.5591, 0.1049, 0.4086], ["O", 0.0457, 0.4273, 0.2895], ["Hf", 0.1847, 0.5273, 0.3312], ["Hf", 0.2995, 0.3004, 0.4484], ["O", 0.8027, 0.4114, 0.2628], ["Hf", 0.0119, 0.3366, 0.4322], ["O", 0.9582, 0.0935, 0.1255], ["O", 0.7152, 0.4699, 0.7245], ["Hf", 0.6477, 0.9389, 0.171], ["O", 0.1537, 0.3871, 0.0286], ["O", 0.0009, 0.8292, 0.2571], ["O", 0.7182, 0.0337, 0.3071], ["O", 0.902, 0.9289, 0.9377], ["La", 0.5541, 0.6907, 0.398], ["La", 0.0354, 0.8933, 0.7776], ["O", 0.5877, 0.0788, 0.8479], ["O", 0.3817, 0.9957, 0.9406], ["O", 0.9007, 0.5835, 0.0432], ["O", 0.7033, 0.0789, 0.0703], ["O", 0.1669, 0.6073, 0.6743], ["La", 0.5365, 0.1902, 0.0166], ["O", 0.1466, 0.2438, 0.8047], ["O", 0.7643, 0.6214, 0.3913], ["La", 0.9512, 0.5833, 0.6529], ["Hf", 0.2388, 0.9017, 0.9907], ["O", 0.4374, 0.4927, 0.1067], ["O", 0.2025, 0.7859, 0.857], ["O", 0.345, 0.0678, 0.4494], ["O", 0.6351, 0.0785, 0.5914], ["O", 0.9044, 0.2193, 0.3788], ["O", 0.8934, 0.4425, 0.4988], ["O", 0.1388, 0.6125, 0.1851], ["O", 0.4088, 0.542, 0.7099], ["O", 0.1949, 0.9913, 0.1401], ["La", 0.9179, 0.578, 0.2397], ["O", 0.1726, 0.2173, 0.3733], ["Hf", 0.9822, 0.2512, 0.744], ["Hf", 0.5227, 0.9189, 0.8635], ["O", 0.0299, 0.7849, 0.5943], ["Hf", 0.4815, 0.3852, 0.2414], ["O", 0.9641, 0.9915, 0.4397], ["La", 0.0914, 0.196, 0.0113], ["O", 0.2147, 0.8717, 0.4506], ["O", 0.579, 0.7819, 0.2279], ["O", 0.5147, 0.8973, 0.4735], ["La", 0.3052, 0.1188, 0.7849], ["O", 0.9406, 0.6933, 0.8212], ["O", 0.2737, 0.5481, 0.8997], ["La", 0.7903, 0.7541, 0.9507], ["O", 0.6065, 0.2849, 0.1822], ["O", 0.6687, 0.2946, 0.9073], ["O", 0.3223, 0.4269, 0.3198], ["O", 0.2271, 0.9918, 0.6577], ["O", 0.4378, 0.2533, 0.3535], ["O", 0.79, 0.9085, 0.5661], ["O", 0.0341, 0.239, 0.5781], ["Hf", 0.3121, 0.6766, 0.7733], ["O", 0.9566, 0.0694, 0.7225], ["O", 0.4979, 0.0342, 0.2047], ["La", 0.3198, 0.1084, 0.2364], ["O", 0.8046, 0.8522, 0.1376], ["O", 0.339, 0.2722, 0.6134], ["O", 0.6224, 0.724, 0.5773], ["La", 0.4952, 0.6875, 0.0604], ["O", 0.3284, 0.7602, 0.6174], ["O", 0.4607, 0.9459, 0.6965], ["La", 0.1236, 0.062, 0.5011], ["O", 0.9248, 0.2447, 0.9184]]}, "structure_after_r2scan": {"lattice_angstrom": [[11.632, -0.011, -0.503], [-0.011, 11.63, -0.126], [-0.503, -0.126, 11.633]], "sites_fractional": [["Hf", 0.1563, 0.6954, 0.5249], ["O", 0.6429, 0.6134, 0.9468], ["O", 0.0848, 0.8179, 0.0648], ["La", 0.8364, 0.1278, 0.5653], ["Hf", 0.7392, 0.4279, 0.4031], ["La", 0.591, 0.2476, 0.7181], ["La", 0.1998, 0.7992, 0.2588], ["La", 0.2544, 0.4067, 0.7001], ["O", 0.708, 0.2582, 0.4316], ["O", 0.2836, 0.6566, 0.3984], ["O", 0.3299, 0.8414, 0.1113], ["La", 0.5792, 0.6304, 0.744], ["O", 0.5682, 0.4692, 0.3578], ["O", 0.653, 0.8388, 0.7872], ["O", 0.1569, 0.9715, 0.8297], ["La", 0.8005, 0.1931, 0.2401], ["La", 0.8876, 0.8432, 0.4264], ["O", 0.4342, 0.7527, 0.8623], ["Hf", 0.6242, 0.898, 0.6221], ["La", 0.0863, 0.5967, 0.9711], ["O", 0.3656, 0.2614, 0.108], ["O", 0.9778, 0.4528, 0.8121], ["O", 0.7961, 0.2657, 0.7204], ["O", 0.1984, 0.4356, 0.4869], ["La", 0.7884, 0.4423, 0.9113], ["Hf", 0.3262, 0.3974, 0.9923], ["O", 0.3849, 0.2944, 0.8655], ["O", 0.0598, 0.6485, 0.3723], ["La", 0.8034, 0.1087, 0.908], ["Hf", 0.3432, 0.9117, 0.538], ["Hf", 0.9763, 0.9456, 0.1127], ["O", 0.6021, 0.8624, 0.0114], ["La", 0.5683, 0.0882, 0.4002], ["O", 0.0464, 0.4236, 0.2915], ["Hf", 0.1919, 0.5261, 0.3113], ["Hf", 0.3209, 0.3116, 0.4383], ["O", 0.8018, 0.4032, 0.2579], ["Hf", 0.0369, 0.3419, 0.4488], ["O", 0.9446, 0.1161, 0.127], ["O", 0.7326, 0.5128, 0.7292], ["Hf", 0.6681, 0.9259, 0.1717], ["O", 0.1708, 0.41, 0.0467], ["O", 0.0265, 0.9177, 0.2829], ["O", 0.7409, 0.0037, 0.3292], ["O", 0.9018, 0.9374, 0.9408], ["La", 0.564, 0.678, 0.3919], ["La", 0.9858, 0.8964, 0.7378], ["O", 0.5893, 0.0764, 0.8453], ["O", 0.3769, 0.0021, 0.938], ["O", 0.8972, 0.5834, 0.0436], ["O", 0.7113, 0.073, 0.0835], ["O", 0.1561, 0.5927, 0.6711], ["La", 0.537, 0.1786, 0.0157], ["O", 0.1425, 0.2441, 0.8563], ["O", 0.7614, 0.6123, 0.3882], ["La", 0.9144, 0.5768, 0.6642], ["Hf", 0.2172, 0.8922, 0.9785], ["O", 0.4459, 0.482, 0.0999], ["O", 0.1893, 0.7466, 0.882], ["O", 0.313, 0.9806, 0.3617], ["O", 0.6331, 0.0837, 0.6002], ["O", 0.9492, 0.198, 0.4047], ["O", 0.9009, 0.4382, 0.4921], ["O", 0.1674, 0.614, 0.1701], ["O", 0.3992, 0.549, 0.7063], ["O", 0.1574, 0.0302, 0.0813], ["La", 0.9066, 0.5725, 0.2434], ["O", 0.1804, 0.232, 0.3834], ["Hf", 0.9847, 0.2771, 0.776], ["Hf", 0.5123, 0.9183, 0.8615], ["O", 0.9973, 0.7452, 0.5765], ["Hf", 0.4787, 0.367, 0.2332], ["O", 0.9804, 0.9855, 0.5377], ["La", 0.0898, 0.2334, 0.058], ["O", 0.179, 0.8538, 0.4669], ["O", 0.5979, 0.771, 0.2251], ["O", 0.5081, 0.8997, 0.4748], ["La", 0.276, 0.1096, 0.7809], ["O", 0.9221, 0.7117, 0.8159], ["O", 0.2764, 0.5293, 0.8871], ["La", 0.7948, 0.7582, 0.9533], ["O", 0.6072, 0.2739, 0.1855], ["O", 0.6565, 0.2927, 0.9108], ["O", 0.3315, 0.4263, 0.3087], ["O", 0.266, 0.052, 0.5872], ["O", 0.4328, 0.2286, 0.3413], ["O", 0.7864, 0.909, 0.5844], ["O", 0.0614, 0.2958, 0.6226], ["Hf", 0.2946, 0.6713, 0.7737], ["O", 0.9404, 0.1008, 0.7549], ["O", 0.527, 0.0253, 0.2005], ["La", 0.3389, 0.0637, 0.1928], ["O", 0.8308, 0.8505, 0.1474], ["O", 0.3917, 0.2948, 0.5991], ["O", 0.6182, 0.7249, 0.5763], ["La", 0.4946, 0.6892, 0.055], ["O", 0.297, 0.7689, 0.6318], ["O", 0.4548, 0.9353, 0.6914], ["La", 0.1142, 0.0511, 0.427], ["O", 0.9227, 0.2729, 0.9433]]}, "run_times": ["r²SCAN and HSE06 on the channel's crystal in our DFT code (8 atoms): 322 s on 16 vCPUs (Intel Xeon).", "melt, quench and vibrations of the glass with PET-MAD, 6 runs (100 atoms): 1,805 to 3,463 s each on 4 vCPUs (AMD EPYC).", "r²SCAN relaxation of the glass in our DFT code, 6 runs (100 atoms): 272 to 474 s each on 16 vCPUs (AMD EPYC, Intel Xeon).", "levels of the glass in our DFT code, once with HSE06 and twice with dielectric-dependent PBE0, 6 runs (100 atoms): 453 to 999 s each on 16 vCPUs (AMD EPYC, Intel Xeon).", "melt and quench of the insulator on the channel with PET-MAD, 10 runs (235 atoms): 519 to 1,931 s each on 16 vCPUs (AMD EPYC, Intel Xeon).", "r²SCAN relaxation of the stack in our DFT code, 10 runs (235 atoms): 306 to 987 s each on 16 vCPUs (AMD EPYC, Intel Xeon)."]}